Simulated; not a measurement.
{"formula": "RbBO2", "space_group": "R-3c", "property": "relaxed structure and ground state", "method": {"name": "r²SCANh", "program": "dft", "in_general": "The crystal is relaxed with density functional theory in a plane-wave PAW code, using r²SCANh, a hybrid of r²SCAN with a tenth of exact exchange, with spin. DFT starts from a learned potential's guess (PET-MAD or PET-OMat) where that lies near the starting structure, and from the starting structure too where the guess goes far. A few collinear magnetic orders are tried wherever a moment survives, and the relaxation keeps the starting symmetry unless such an order lowers it. All this is at 0 K, for perfectly ordered crystals, without zero-point energy, spin–orbit coupling, a Hubbard U or long-range dispersion forces. Here r²SCAN relaxes each crystal first and searches its magnetic orders. r²SCANh then relaxes it again on a coarser k-mesh, and its energy is corrected to the usual mesh by the change that r²SCAN shows between the two. That leaves an error of about 2 meV per atom in an insulator, and up to 20 in a metal. Where both functionals give a crystal no moments and a gap of over 0.15 eV, and r²SCAN shows that the coarser mesh displaces its structure, that is corrected in the same way."}, "structure": {"cell": {"a": 13.159, "c": 7.725}, "sites": [["Rb", "18e", 0.439, 0, 0.25], ["B", "18e", 0.1096, 0, 0.25], ["O", "18e", 0.2094, 0, 0.25], ["O", "18e", 0.8954, 0, 0.25]], "relaxed_in": "r²SCANh", "starting_structure": "a measured one from the Crystallography Open Database", "before_relaxation": {"space_group": "R-3c", "cell": {"a": 13.157, "c": 7.743}, "sites": [["Rb", "18e", 0.4382, 0, 0.25], ["B", "18e", 0.1092, 0, 0.25], ["O", "18e", 0.2091, 0, 0.25], ["O", "18e", 0.8954, 0, 0.25]]}}, "values": {"volume_Å3_per_atom": 16.09, "density_g_per_cm3": 3.31, "formation_energy_eV_per_atom": -2.452, "band_gap_eV": 5.42, "least_direct_gap_eV": 5.42, "magnetic_order": "none"}, "measured": ["Measured at an unlisted temperature: a = 13.157 Å and c = 7.743 Å (Schmid and Schnick, Acta Crystallographica C, 2004; COD 2014187). The relaxed volume is 0.2% smaller. In the measured cell, the relaxed fractional coordinates put every atom within 0.02 Å of its measured place."], "notes_on_the_results": {"notes": ["Relaxed RbBO₂: space group R-3c, 24 atoms in the primitive cell, 16.09 Å³ per atom, 3.31 g/cm³", "Neighbours: Rb has 7 O at 2.90 to 3.02 Å. B has 3 O (1 at 1.31 and 2 at 1.41 Å). O1 has 1 B at 1.31 Å and 5 Rb (2 at 2.90, 2 at 2.99 and 1 at 3.02 Å). O2 has 2 B at 1.41 Å (125° apart) and 2 Rb at 2.91 Å. The shortest Rb–B distance is 3.24 Å and Rb–Rb 3.53 Å.", "Formation energy: −2.452 eV per atom, from bcc Rb (space group Im-3m), α-rhombohedral B (space group R-3m) and O₂ molecules.", "Magnetism: no moments.", "r²SCAN had relaxed the crystal to 16.12 Å³ per atom.", "Band gap (r²SCANh): 5.42 eV, direct, at Γ. On this structure r²SCAN's gap is 4.56 eV, and direct."]}, "run_times": {"this_calculation": ["The learned potential PET-MAD, first guess at the structure, which DFT may not use (24 atoms): 9 s on 4 vCPUs (AMD EPYC).", "r²SCAN single point, 4 runs (24 atoms): from 4 s (2×2×2 k-mesh) to 16 s (3×3×3 k-mesh, spin-polarised) on 4 vCPUs (AMD EPYC), summing to 44 s.", "r²SCAN relaxation (24 atoms, 3×3×3 k-mesh, 5 steps): 7 s on 16 vCPUs (AMD EPYC).", "r²SCANh relaxation (24 atoms, 2×2×2 k-mesh, 4 steps): 15 s on 16 vCPUs (AMD EPYC).", "r²SCAN single point with band energies (24 atoms, 3×3×3 k-mesh, bands at 44 k-points): 5 s on 16 vCPUs (AMD EPYC).", "r²SCAN single point with band energies (24 atoms, 3×3×3 k-mesh, bands at 3 k-points): 5 s on 4 vCPUs (AMD EPYC).", "r²SCANh single point with band energies (24 atoms, 3×3×3 k-mesh, bands at 1 k-point): 16 s on 16 vCPUs (AMD EPYC).", "Together these used 15 vCPU-minutes."]}}